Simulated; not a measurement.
{"formula": "Rb2(N3)Br", "space_group": "P4/mbm", "property": "effective masses", "method": {"name": "r²SCAN+rVV10 without spin–orbit coupling or phonons, as the bare bands' conductivity masses, averaged over each edge's carriers at 300 K", "program": "The DFT code and BoltzTraP2 26.3.1", "known_error": "In our tests against HSE06 with spin–orbit coupling, r²SCAN's mean masses were 8% off for the electrons of 12 semiconductors and 13% off for the holes of nine, which were mostly too light."}, "notes": ["A carrier's mass is the harmonic mean over directions.", "The distance to the next band is the least at one k-point, among the states within 0.1 eV of the edge.", "Values are capped at 50 mₑ. A heavier mass is only rough, and the interpolation's noise can make it far too light.", "The remaining notes are on the crystal's structure and ground state.", "r²SCAN makes azides too stable beside N₂. So an azide can seem stable though the real one would release energy by giving off N₂.", "The gap in r²SCAN+rVV10 is typically 20 to 30% too narrow, by our tests."], "values": {"electron_mass_mₑ": 0.76, "electron_masses_by_direction_mₑ": {"in the ab plane": 0.54, "along c": 3.7}, "electron_density_of_states_mass_mₑ": 0.98, "effective_density_of_conduction_states_at_300_K_per_cm3": 2.4e+19, "conduction_bottom_at": "Z", "distance_to_the_next_conduction_band_eV": 0.22, "hole_mass_mₑ": 2.6, "hole_masses_by_direction_mₑ": {"in the ab plane": 1.7, "along c": "over 50"}, "hole_density_of_states_mass_mₑ": 4.4, "effective_density_of_valence_states_at_300_K_per_cm3": 2.3e+20, "valence_top_at": "Z", "distance_to_the_next_valence_band_eV": 0.34}, "structure": {"cell": {"a": 6.024, "c": 7.658}, "sites": [["Rb", "4e", 0, 0, 0.2481], ["N", "2c", 0, 0.5, 0.5], ["N", "4h", 0.138, 0.638, 0.5], ["Br", "2d", 0, 0.5, 0]], "relaxed_in": "r²SCAN+rVV10", "starting_structure": "a calculated one, made by putting other elements into a structure from the Materials Project or the Crystallography Open Database and relaxing it with the learned potential PET-OMat"}, "ground_state": {"method": "r²SCAN+rVV10", "program": "dft", "energy_above_hull_meV_per_atom": 0, "magnetic_order": "none"}, "notes_on_the_results": {"notes": ["Holes, whose edge lies at Z: 1.72 mₑ in the ab plane and 5500 along c, with a harmonic mean of 2.58. Their density-of-states mass, with all bands and valleys, is 4.44 mₑ. At the edge's own wavevector, the next band lies 0.43 eV lower. Among the states within 0.1 eV of the edge, that vertical distance falls to about 0.34 eV."]}, "run_times": {"this_property": ["r²SCAN+rVV10 single point with band energies (12 atoms, 36 k-points, bands at 30 k-points): 13 s on 4 vCPUs (Intel Xeon).", "r²SCAN+rVV10 single point with band energies, 4 runs (12 atoms, 36 k-points): from 7 s (bands at 119 k-points) to 27 s (bands at 320 k-points) on 16 vCPUs, summing to 52 s.", "BoltzTraP2, band interpolation and Boltzmann transport (12 atoms, 6 bands, 243 irreducible k-points): 5 s on 4 vCPUs (AMD EPYC).", "Together these used 15 vCPU-minutes."]}}